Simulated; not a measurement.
{"formula": "La2Rh4PtSb3", "space_group": "P-4m2", "property": "Mössbauer parameters", "of": {"nucleus": "121Sb"}, "method": {"name": "r²SCAN", "program": "dft", "known_error": "In our tests its isomer shifts missed 16 measured ones by 0.5 mm/s on average, and its quadrupole couplings missed 83 measured ones of various elements, three of them Sb's, by 10% in the median."}, "notes": ["The parameters are for atoms at rest. Velocities are for the γ ray of 37.13 keV. The coupling is eQVzz, for the ground level's tabulated quadrupole moment Q of −543 mb (Stone, IAEA, INDC(NDS)-0833, 2021). A site's number counts its element's sites in the structure's order.", "The isomer shift is against InSb, from the density at the nucleus by a straight line that is fitted to the measured shifts of 16 sites. In our tests that line put InSb itself at +0.47 mm/s, and not at zero. How well it ranks similar crystals hasn't been tested.", "Spin–orbit coupling is left out, which can move the gradients at and beside Pt and Sb. In our tests it moved some heavy elements' by next to nothing, and Bi's in Bi₂Se₃ by over half."], "structure": {"cell": {"a": 4.226, "c": 11.71}, "sites": [["La", "2g", 0, 0.5, 0.2733], ["Rh", "1a", 0, 0, 0], ["Rh", "1b", 0.5, 0.5, 0], ["Rh", "2g", 0, 0.5, 0.6542], ["Pt", "1c", 0.5, 0.5, 0.5], ["Sb", "1d", 0, 0, 0.5], ["Sb", "2g", 0, 0.5, 0.8711]], "relaxed_in": "r²SCAN", "starting_structure": "a calculated one from the Alexandria database"}, "values": {"sites": {"Sb1": {"isomer_shift_mm_per_s": 0.69, "quadrupole_coupling_mm_per_s": 7.5, "Vzz_1e21_V_per_m2": -17.1, "asymmetry": 0, "Vzz_axis": "along c"}, "Sb2": {"isomer_shift_mm_per_s": 2.08, "quadrupole_coupling_mm_per_s": 4.16, "Vzz_1e21_V_per_m2": -9.5, "asymmetry": 0.08, "Vzz_axis": "along c (towards a neighbouring Rh)"}}, "mean_isomer_shift_mm_per_s": 1.62}, "ground_state": {"method": "r²SCAN", "program": "dft", "energy_above_hull_meV_per_atom": 51, "magnetic_order": "none"}, "notes_on_the_results": {"notes": ["By Löwdin's projections, Sb1's valence shell holds 1.57 s and 3.40 p electrons, of which the p orbital along the axis of Vzz holds 1.19 electrons, and the two across it 1.11 each on average; Sb2's valence shell holds 1.49 s and 3.38 p electrons, of which the p orbital along the axis of Vzz holds 1.14 electrons, and the two across it 1.12 each on average. These counts move charge from anions to cations, so they compare only between sites with like neighbours, and to about 0.03 electron. In our tests an imbalance of under 0.2 electron followed the gradient poorly. In a few test crystals an s electron was worth about −19 mm/s of shift, and a p electron +1."]}, "run_times": {"this_property": ["r²SCAN single point with electric field gradients, 2 runs (10 atoms): 17 s (968 k-points) and 53 s (1,960 k-points) on 16 vCPUs.", "r²SCAN single point (10 atoms, 432 k-points): 30 s on 4 vCPUs (AMD EPYC).", "Together these used 21 vCPU-minutes."]}}